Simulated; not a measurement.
{"material": "amorphous SiO₂/largely crystalline HfO₂ with an oxide layer of 75% Sr and 25% Ti", "family": "dipole layers between amorphous silica and largely crystalline hafnia", "design": {"dopant": "Ti", "codopant": "Sr", "share": 75}, "added_cations_1e14_per_cm2": {"Sr": 5.44, "Ti": 1.81}, "method": "Learned potentials made this structure. NEP89 quenched the two films, and PET-MAD relaxed them, and then, with every mass set to 25 u, melted the middle of the stack at 5000 K, held it at 3200 K for 4.5 ps, cooled it to 1400 K in 9 ps and then to 100 K, and relaxed it. r²SCAN at 500 eV (PAW, Γ point, dipole correction) then relaxed it for up to 12 steps, towards 0.12 eV/Å. Atoms tagged 0 stayed where the potentials put them, and those tagged 2 moved as one body. The undoped stacks' and crystalline oxides' values were calculated beforehand in the DFT code, with the same PAW files. A threshold shift is the vacuum step of a blank, which is the same stack with a layer of HfO₂, less this stack's.", "check_against_measurements": "This method missed its check: for six elements, differences between mean shifts were 0.32 V off, where 0.25 was allowed and predicting no change gives 0.44. That supports a large change's direction, and not its size. The other quantities are unchecked. Measured with Sr alone, in other stacks: the most negative of five caps of unknown dose (Kirsch et al., Applied Physics Letters, 2008), whose shifts were 0.25 to 0.6 V in size (Sivasubramani et al., VLSI Symposium 2007). Measured with Ti alone, in other stacks: about +0.25 V for 1 nm of its oxide (Maeng et al., Applied Physics Letters 96, 082905, 2010).", "limits": "There is no silicon channel, gate metal or fixed charge, and the layer was put at the interface by hand. The potentials have no explicit long-range electrostatics. PET-MAD's energies favour large dipoles more than r²SCAN's do, so it probably exaggerates differences between layers. The slab's free faces can set its gap. The melt's height is fixed by an assumed volume for each oxide, which the added thickness mostly repeats.", "note": "This is one small glass. Its step scatters from glass to glass by 0.6 to 1.2 V, depending on the layer, so only the mean of many is a prediction. A state's shares are as the DFT code divides it among the atoms, and another division would give other shares.", "zero_of_the_shifts": "The blank only adds HfO₂ to HfO₂, which should shift nothing, yet its vacuum step lies 0.26 ± 0.05 V from that of the stack with no layer, for an unknown cause. So the zero of these shifts is unsure by about that much, and those from the blank were mostly more negative than the measured ones.", "threshold_shift_of_all_cells_V": {"mean": -0.927, "standard_error": 0.08, "cells": 128, "mean_from_the_stack_with_no_layer": -0.662}, "r2SCAN": {"vacuum_step_hafnia_less_silica_eV": -0.432, "slab_gap_eV": 4.038, "highest_filled_state_shares": {"O": 0.95, "Si": 0.0, "Hf": 0.05, "Sr": 0.0, "Ti": 0.0}, "lowest_empty_state_shares": {"O": 0.3, "Si": 0.01, "Hf": 0.1, "Sr": 0.02, "Ti": 0.57}, "threshold_shift_V": -1.212, "largest_force_left_eV_per_angstrom": 0.103, "dopants": {"Sr": {"effective_coordination_number": 4.71, "oxygen_bond_angstrom": 2.491, "share_of_its_oxygens_on_Si": 0.54, "share_of_its_oxygens_on_Hf": 0.46}, "Ti": {"effective_coordination_number": 4.17, "oxygen_bond_angstrom": 1.848, "share_of_its_oxygens_on_Si": 0.22, "share_of_its_oxygens_on_Hf": 0.67}}, "Si_O_Si_bridges": 42, "oxygens_on_one_Si": 12, "O_O_bonds": 0}, "structure_from_the_learned_potentials": {"cell_angstrom": [10.5, 10.5, 29.0], "elements": "O O O O O O Si Si Si O O O Si O Si Si Si Si O O O O O Si O O O Si O O Si O O O Si O O O Si O O Si O O O O O Si Si O Si O O O O O Si O O Si O Si O Si Si Si O O Si O O O O Hf Hf O Hf Hf O O Hf O O O Hf O O O O O O O Hf O Hf O O O O O Hf Hf O O O Hf Hf Hf O Hf O Hf O O O Hf O Hf O O O O O Hf O O O O O Hf O O Hf O Hf O O O Hf O O Hf Hf O Sr O O Sr Ti O O O O Sr O Sr O O Ti Sr O Sr", "tags": "110011000000110100011000011101011011011011000001000010111000010101010111122221121222212121222121212221222112111121121212212111122212111111112212111111111111111111", "positions_angstrom": [[2.505, 6.308, 16.063], [3.624, 5.592, 10.974], [2.245, 6.961, 6.033], [9.739, 0.756, 5.247], [0.032, 1.153, 10.81], [7.511, 10.183, 9.801], [4.377, 3.445, 6.815], [8.325, 4.834, 6.595], [2.793, 5.748, 6.962], [3.972, 4.904, 6.182], [1.731, 2.239, 8.885], [9.006, 8.667, 5.574], [4.813, 9.076, 11.493], [3.89, 6.63, 13.547], [6.05, 4.673, 8.823], [0.179, 10.099, 11.334], [5.438, 9.182, 6.651], [8.047, 7.608, 6.372], [8.058, 1.578, 7.018], [2.095, 2.576, 11.478], [4.091, 8.042, 10.451], [2.16, 9.079, 7.784], [0.265, 2.458, 6.823], [9.608, 6.411, 8.606], [4.755, 3.789, 8.375], [6.778, 4.01, 10.095], [3.443, 4.011, 13.159], [2.627, 10.203, 13.469], [3.973, 8.956, 5.976], [0.292, 5.717, 12.168], [6.451, 1.424, 6.895], [6.565, 2.642, 12.398], [2.176, 3.208, 17.885], [10.213, 9.863, 7.454], [9.786, 4.949, 11.267], [10.407, 3.694, 10.406], [1.187, 9.284, 5.376], [5.64, 6.176, 9.349], [2.342, 2.787, 13.069], [9.506, 5.06, 7.708], [9.258, 6.057, 10.114], [1.436, 1.768, 17.515], [5.422, 9.258, 8.294], [1.712, 4.614, 7.433], [3.032, 2.526, 6.701], [6.487, 8.022, 6.245], [5.645, 2.652, 6.183], [4.094, 6.588, 9.746], [9.346, 2.083, 6.157], [3.34, 6.514, 8.274], [2.411, 8.58, 6.248], [6.914, 4.845, 7.442], [9.33, 9.498, 11.93], [8.411, 7.38, 7.98], [0.631, 9.326, 9.965], [1.278, 10.036, 12.555], [0.946, 2.427, 10.354], [0.404, 7.352, 8.377], [8.251, 6.157, 5.658], [1.647, 2.975, 7.456], [6.047, 0.08, 6.092], [4.137, 5.373, 12.54], [5.942, 1.275, 8.428], [6.84, 4.028, 11.747], [10.173, 9.781, 5.833], [6.034, 10.421, 9.286], [8.738, 3.546, 5.673], [5.098, 10.444, 10.621], [0.667, 8.96, 8.398], [5.801, 5.183, 12.402], [6.196, 8.527, 12.12], [2.822, 1.334, 13.715], [1.928, 6.933, 19.586], [2.098, 4.492, 22.221], [9.095, 4.486, 22.227], [0.346, 0.351, 21.929], [0.351, 7.076, 23.322], [3.949, 3.493, 19.342], [5.809, 6.846, 19.595], [7.349, 5.601, 21.942], [0.454, 8.413, 19.38], [7.349, 0.352, 21.936], [5.6, 5.932, 23.753], [0.33, 3.072, 21.738], [3.847, 1.823, 23.322], [0.519, 7.29, 17.481], [2.096, 0.683, 23.739], [9.064, 4.155, 20.157], [5.595, 3.12, 23.707], [4.013, 8.253, 17.702], [2.106, 8.376, 23.685], [3.865, 8.325, 21.734], [0.342, 1.824, 23.321], [5.614, 4.265, 20.197], [3.856, 7.078, 23.322], [7.193, 7.491, 17.449], [9.102, 8.373, 23.699], [9.246, 9.675, 20.118], [2.102, 5.936, 23.745], [2.09, 3.122, 23.688], [5.601, 9.738, 22.218], [9.194, 6.285, 17.225], [9.098, 0.678, 23.747], [3.85, 0.352, 21.927], [5.606, 8.374, 23.697], [0.376, 3.51, 19.602], [7.407, 8.08, 19.611], [5.601, 4.487, 22.23], [5.422, 0.167, 17.039], [4.029, 10.382, 18.512], [2.136, 4.256, 20.142], [5.751, 5.774, 17.739], [5.592, 0.677, 23.745], [2.478, 0.581, 17.436], [2.333, 9.417, 19.88], [7.345, 1.824, 23.329], [5.32, 6.125, 15.869], [9.097, 9.737, 22.22], [7.67, 5.004, 17.998], [9.104, 5.93, 23.751], [3.855, 3.073, 21.741], [2.513, 9.216, 14.774], [3.853, 5.6, 21.937], [3.929, 7.602, 15.456], [3.84, 5.598, 18.549], [5.17, 9.359, 19.988], [0.445, 1.732, 16.223], [9.088, 3.121, 23.705], [7.343, 3.071, 21.744], [2.099, 9.742, 22.214], [5.758, 8.654, 15.267], [0.347, 5.598, 21.936], [3.886, 7.647, 19.711], [9.688, 4.58, 15.768], [8.963, 0.295, 18.39], [7.932, 2.047, 18.331], [0.042, 9.722, 17.902], [9.177, 7.217, 15.436], [1.881, 5.793, 17.897], [9.16, 7.198, 19.239], [0.345, 8.323, 21.736], [7.353, 7.078, 23.329], [7.315, 3.57, 19.38], [7.355, 8.322, 21.739], [0.795, 5.91, 14.354], [0.291, 1.695, 18.776], [8.354, 4.654, 12.048], [7.495, 0.569, 12.191], [6.682, 9.334, 16.743], [8.611, 2.14, 14.597], [8.196, 10.308, 16.374], [7.26, 9.755, 18.613], [5.504, 3.674, 17.809], [7.86, 8.036, 10.519], [3.878, 9.619, 12.666], [6.606, 2.157, 16.162], [0.1, 4.874, 18.179], [4.309, 1.612, 19.357], [10.058, 2.944, 15.09], [0.016, 9.339, 15.611], [0.995, 3.286, 13.848], [6.987, 6.9, 14.127]]}, "structure_after_r2SCAN": {"cell_angstrom": [10.5, 10.5, 29.0], "elements": "O O O O O O Si Si Si O O O Si O Si Si Si Si O O O O O Si O O O Si O O Si O O O Si O O O Si O O Si O O O O O Si Si O Si O O O O O Si O O Si O Si O Si Si Si O O Si O O O O Hf Hf O Hf Hf O O Hf O O O Hf O O O O O O O Hf O Hf O O O O O Hf Hf O O O Hf Hf Hf O Hf O Hf O O O Hf O Hf O O O O O Hf O O O O O Hf O O Hf O Hf O O O Hf O O Hf Hf O Sr O O Sr Ti O O O O Sr O Sr O O Ti Sr O Sr", "tags": "110011000000110100011000011101011011011011000001000010111000010101010111122221121222212121222121212221222112111121121212212111122212111111112212111111111111111111", "positions_angstrom": [[2.57, 6.202, 15.778], [3.606, 5.482, 10.846], [2.245, 6.961, 6.033], [9.739, 0.756, 5.247], [0.045, 1.195, 10.791], [7.554, 10.222, 9.778], [4.377, 3.445, 6.815], [8.325, 4.834, 6.595], [2.793, 5.748, 6.962], [3.972, 4.904, 6.182], [1.731, 2.239, 8.885], [9.006, 8.667, 5.574], [4.875, 9.02, 11.432], [3.811, 6.634, 13.279], [6.05, 4.673, 8.823], [0.223, 10.168, 11.333], [5.438, 9.182, 6.651], [8.047, 7.608, 6.372], [8.058, 1.578, 7.018], [2.204, 2.526, 11.382], [4.057, 8.004, 10.448], [2.16, 9.079, 7.784], [0.265, 2.458, 6.823], [9.608, 6.411, 8.606], [4.755, 3.789, 8.375], [6.794, 3.956, 10.055], [3.505, 3.971, 13.082], [2.74, 10.199, 13.384], [3.973, 8.956, 5.976], [0.216, 5.847, 12.062], [6.451, 1.424, 6.895], [6.448, 2.641, 12.405], [2.137, 3.067, 17.439], [10.213, 9.863, 7.454], [9.76, 4.949, 11.227], [10.469, 3.724, 10.401], [1.187, 9.284, 5.376], [5.651, 6.17, 9.333], [2.425, 2.748, 12.968], [9.506, 5.06, 7.708], [9.169, 6.009, 10.07], [1.408, 1.631, 17.068], [5.422, 9.258, 8.294], [1.712, 4.614, 7.433], [3.032, 2.526, 6.701], [6.487, 8.022, 6.245], [5.645, 2.652, 6.183], [4.104, 6.564, 9.722], [9.346, 2.083, 6.157], [3.34, 6.514, 8.274], [2.411, 8.58, 6.248], [6.914, 4.845, 7.442], [9.432, 9.597, 12.086], [8.411, 7.38, 7.98], [0.509, 9.316, 9.959], [1.432, 10.082, 12.41], [0.983, 2.447, 10.341], [0.404, 7.352, 8.377], [8.251, 6.157, 5.658], [1.647, 2.975, 7.456], [6.047, 0.08, 6.092], [4.134, 5.33, 12.405], [5.942, 1.275, 8.428], [6.821, 3.985, 11.7], [10.173, 9.781, 5.833], [6.064, 10.416, 9.273], [8.738, 3.546, 5.673], [5.122, 10.414, 10.591], [0.667, 8.96, 8.398], [5.796, 5.172, 12.282], [6.283, 8.44, 11.951], [2.92, 1.327, 13.645], [1.954, 6.955, 19.188], [2.108, 4.497, 21.688], [9.106, 4.491, 21.694], [0.357, 0.356, 21.396], [0.362, 7.08, 22.789], [3.956, 3.435, 18.859], [5.83, 6.83, 19.168], [7.36, 5.606, 21.409], [0.471, 8.42, 18.866], [7.36, 0.357, 21.403], [5.611, 5.937, 23.22], [0.341, 3.077, 21.205], [3.858, 1.828, 22.789], [0.536, 7.187, 17.093], [2.107, 0.688, 23.206], [9.081, 4.062, 19.64], [5.605, 3.125, 23.173], [4.072, 8.229, 17.26], [2.117, 8.38, 23.152], [3.876, 8.33, 21.2], [0.353, 1.829, 22.788], [5.634, 4.246, 19.666], [3.866, 7.083, 22.788], [7.204, 7.442, 17.006], [9.112, 8.378, 23.166], [9.266, 9.686, 19.57], [2.112, 5.941, 23.212], [2.1, 3.127, 23.155], [5.612, 9.742, 21.684], [9.18, 6.236, 16.885], [9.108, 0.682, 23.214], [3.861, 0.357, 21.394], [5.616, 8.379, 23.164], [0.375, 3.4, 19.089], [7.4, 8.101, 19.106], [5.611, 4.492, 21.696], [5.403, 0.169, 16.533], [4.035, 10.359, 18.043], [2.105, 4.271, 19.586], [5.766, 5.702, 17.356], [5.603, 0.682, 23.211], [2.491, 0.496, 16.936], [2.345, 9.451, 19.364], [7.356, 1.829, 22.796], [5.332, 6.051, 15.495], [9.107, 9.742, 21.686], [7.667, 4.948, 17.598], [9.115, 5.935, 23.218], [3.866, 3.078, 21.207], [2.506, 9.169, 14.613], [3.864, 5.604, 21.404], [3.92, 7.563, 15.177], [3.864, 5.566, 18.157], [5.227, 9.34, 19.489], [0.334, 1.6, 15.835], [9.099, 3.126, 23.171], [7.354, 3.075, 21.21], [2.11, 9.746, 21.68], [5.748, 8.577, 14.856], [0.358, 5.603, 21.403], [3.924, 7.601, 19.262], [9.434, 4.395, 15.317], [8.99, 0.258, 17.803], [7.98, 2.021, 17.751], [0.018, 9.628, 17.301], [9.231, 7.113, 15.064], [1.877, 5.728, 17.59], [9.162, 7.176, 18.812], [0.356, 8.328, 21.203], [7.364, 7.082, 22.795], [7.328, 3.456, 18.908], [7.366, 8.327, 21.205], [0.794, 5.782, 14.227], [0.305, 1.544, 18.355], [8.359, 4.551, 12.013], [7.465, 0.574, 12.245], [6.651, 9.321, 16.275], [8.647, 1.9, 14.049], [8.154, 10.245, 15.804], [7.272, 9.768, 18.091], [5.481, 3.609, 17.325], [8.134, 8.171, 10.568], [4.034, 9.611, 12.656], [6.548, 2.183, 15.651], [0.088, 4.765, 17.653], [4.391, 1.573, 18.874], [9.975, 2.819, 14.683], [-0.111, 9.323, 14.956], [1.029, 3.254, 13.634], [7.042, 6.777, 13.913]]}, "run_times": ["melt and quench of 2 cells with the learned potential PET-MAD, 64 runs (162 atoms): 2,042 to 5,028 s each on 4 vCPUs (AMD EPYC, Intel Xeon).", "r²SCAN relaxation, 128 runs (162 atoms): 118 to 1,230 s each on 16 vCPUs (AMD EPYC, Intel Xeon).", "HSE06 single point, 4 runs (162 atoms): 370 to 527 s each on 16 vCPUs (AMD EPYC)."]}